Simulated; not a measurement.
{"formula": "Rh7In3", "space_group": "C2/m", "property": "plasma frequency and Fermi velocity", "method": {"name": "r²SCAN", "program": "The DFT code and BoltzTraP2 26.3.1", "known_error": "In our tests on 28 metals, its plasma frequencies missed the measured ones by 13% in the median and were mostly too high, most of all in the magnets Fe and FeSn, at 1.7 and 2.6 times the measured."}, "notes": ["BoltzTraP2 interpolated the bands from 2731 irreducible k-points. The sums over the Fermi surface are at 300 K, without spin–orbit coupling. The plasma frequency is Drude's, unscreened. All electrons are taken to have one mean free path λ, which isn't calculated. Correlations that make electrons heavier are left out."], "values": {"plasma_frequency_eV": 3.31, "rms_fermi_velocity_1e5_m_per_s": 2.57, "resistivity_times_mean_free_path_1e-16_ohm_m2": 12.8, "lowest_plasma_frequency_eV": 2.7, "highest_plasma_frequency_eV": 3.79, "resistivity_times_mean_free_path_along_best_axis_1e-16_ohm_m2": 10.8, "resistivity_times_mean_free_path_along_worst_axis_1e-16_ohm_m2": 18.2}, "structure": {"cell": {"a": 14.208, "b": 4.048, "c": 5.547, "beta": 104.85}, "sites": [["Rh", "2a", 0, 0, 0], ["Rh", "4i", 0.2026, 0, 0.6061], ["Rh", "4i", 0.4004, 0, 0.1997], ["Rh", "4i", 0.4023, 0, 0.6908], ["In", "2c", 0, 0, 0.5], ["In", "4i", 0.1937, 0, 0.1119]], "relaxed_in": "r²SCAN", "starting_structure": "a calculated one from the Open Quantum Materials Database"}, "ground_state": {"method": "r²SCAN", "program": "dft", "energy_above_hull_meV_per_atom": 92, "magnetic_order": "none"}, "notes_on_the_results": {"notes": ["The plasma frequency is 3.79 eV along c, 3.36 along b and 2.70 normal to the bc plane, with a root mean square of 3.31. On their own k-mesh, these sums have 0.99 states per eV and atom at the Fermi level.", "The resistivity times λ is 10.8 × 10⁻¹⁶ Ω m² along c, 11.4 along b and 18.2 normal to the bc plane, with a harmonic mean of 12.8."]}, "run_times": {"this_property": ["r²SCAN single point with band energies, 9 runs (10 atoms, 315 k-points): from 12 s (bands at 152 k-points) to 36 s (bands at 1,101 k-points) on 16 vCPUs (Intel Xeon), summing to 3.4 min.", "BoltzTraP2, band interpolation and Boltzmann transport, 4 runs (10 atoms, 9 bands): from 4 s (152 irreducible k-points) to 49 s (2,731 irreducible k-points) on 4 vCPUs (AMD EPYC), summing to 64 s.", "Together these used 58 vCPU-minutes."]}}